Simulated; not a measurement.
{"formula": "K2UBr2Cl4", "space_group": "C2/m", "property": "orbital make-up of the electronic states", "method": {"name": "r²SCAN+U (U = 1 eV on uranium), with Löwdin's projections of the states", "program": "dft", "known_error": "We haven't tested it with a U on an f shell, and without a U another choice of orbitals often changes a share by 10 to 60% of itself, and typically moves a centre by 0.1 eV, or by 0.3 for an early metal's d and 0.7 for a metal's p."}, "notes": ["The DFT code projects the states on free atoms' orbitals, made orthogonal by Löwdin's method, and our own script averages over energy, so counts and shares are approximate.", "A shell's centre is the mean energy of the middle 80% of its filled states, over all its element's atoms, and its marks are the means around their 10% and 90% points. Its count includes its share of the bonds, so a formally empty shell has one too.", "Energies are from the valence-band top, and states are counted down to −12 eV, or −17 for K 3p, U 6d, Br 4p and Cl 3p. A shell may have gaps between its marks, so its centre is a mean and needn't be a level. Weight in a distant band can pull a mark far out, and the centre too.", "The U lowers the filled states of the shell that it acts on and raises the empty ones, so these figures depend on its size.", "In reality the 5f states of U are much changed by spin–orbit coupling and by correlation, which are left out, so their figures are only a rough guide.", "The shares of the highest filled and the lowest empty state are means over any states that are degenerate with them. Those within 0.3 eV can differ, since a flatter band nearby can outweigh that state.", "The rest of the states lies in shells that aren't named, such as most elements' outer s, or in no orbital, as between the atoms. Most metals' empty p shells aren't projected on, so their neighbours' counts and shares take in part of that weight.", "The d shell of U is wide enough to take in part of the neighbours' states, so its weight in the filled states can be too high.", "These states are calculated without spin–orbit coupling, which would split Br 4p.", "The remaining notes are on the crystal's structure and ground state.", "The ground state's moments on uranium are the spins alone, without the orbital moments that spin–orbit coupling brings. The real moments on uranium, and their order, may be quite different, or they may vanish.", "In our tests on UO₂, CeO₂ and CeF₃, the gap in r²SCAN+U was about 1 to 3 eV too narrow (against the measured gaps in Chen and Kaltsoyannis, J. Phys. Chem. C 126, 11426, 2022; Lukens et al., Chemical Science, 2023; and Itoh et al., Journal of Luminescence, 2009).", "With spin–orbit coupling a gap in r²SCAN+U is usually too narrow, so it needn't be nearer the real one than the gap without.", "r²SCAN+U can choose the wrong magnetic order, or give one to a crystal that really has none."], "caution": "The crystal's structure or ground state is in some doubt; see the notes after the results.", "structure": {"cell": {"a": 13.25, "b": 7.296, "c": 7.614, "beta": 124.4}, "sites": [["K", "4i", 0.2443, 0, 0.7761], ["U", "2a", 0, 0, 0], ["Br", "4i", 0.2472, 0, 0.3471], ["Cl", "8j", 0.0558, 0.2495, 0.8208]], "relaxed_in": "r²SCAN+U (U = 1 eV on uranium)", "starting_structure": "a calculated one, made by putting other elements into a structure from the Materials Project or the Crystallography Open Database and relaxing it with the learned potential PET-OMat"}, "values": {"filled_shells": {"K 3p": {"electrons_per_atom": 6.0, "centre_eV": -12.78, "lower_mark_eV": -12.8, "upper_mark_eV": -12.7}, "U 6d": {"electrons_per_atom": 2.2, "centre_eV": null, "lower_mark_eV": null, "upper_mark_eV": -2.4}, "U 5f": {"electrons_per_atom": 2.8, "centre_eV": -0.77, "lower_mark_eV": -2.3, "upper_mark_eV": 0.0}, "Br 4p": {"electrons_per_atom": 5.4, "centre_eV": -1.65, "lower_mark_eV": -2.8, "upper_mark_eV": -1.2}, "Cl 3p": {"electrons_per_atom": 5.4, "centre_eV": -2.54, "lower_mark_eV": -3.5, "upper_mark_eV": -1.7}}, "shares_within_0.3_eV_of_the_valence_band_top_percent": {"U 5f": 79, "Br 4p": 14, "Cl 3p": 6, "the rest": 1}, "shares_within_0.3_eV_of_the_conduction_band_bottom_percent": {"U 5f": 93, "Cl 3p": 6, "the rest": 1}, "shares_of_the_highest_filled_state_percent": {"U 5f": 72, "Br 4p": 20, "Cl 3p": 7}, "shares_of_the_lowest_empty_state_percent": {"U 5f": 93, "Cl 3p": 6, "the rest": 1}, "other_spins_edge_below_the_valence_band_top_eV": 1.12, "other_spins_edge_above_the_conduction_band_bottom_eV": 0.99, "top_and_bottom_have_opposite_spins": false}, "ground_state": {"method": "r²SCAN+U", "program": "dft", "energy_above_hull_meV_per_atom": 12, "magnetic_order": "ferromagnetic", "kind_of_order_is_decided_in_this_method": false}, "notes_on_the_results": {"notes": ["Part of U 6d lies far down, among the s bands, which pull its lower mark down to −14.7 eV, and can pull its centre too, which comes out at −4.92 eV, so neither is given as a value.", "The highest energy at which K 3p holds most of the states is −12.71 eV, and the next band begins 8.90 eV above that.", "The remaining notes are on the crystal's structure and ground state.", "The magnetic order is undecided, since the lowest states are too close to rank with confidence. The spins lie 7.3 Å or more apart and hardly couple, so they would be paramagnetic at all but the lowest temperatures.", "The electrons with a U may settle in several states, and this is the lowest that a search found in this cell."]}, "run_times": {"this_property": ["r²SCAN+U single point with density of states (9 atoms, 100 k-points, 900-point k-mesh for the density of states, spin-polarised): 3.6 min on 16 vCPUs (Intel Xeon)."]}}